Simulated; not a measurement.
{"formula": "Cs2K2ZnSb2", "space_group": "R-3m", "property": "spin–orbit splittings at the band edges", "method": {"name": "r²SCAN with spin–orbit coupling", "program": "dft", "known_error": "In our tests on 11 semiconductors with no atom heavier than tellurium, r²SCAN's split-off energies were typically 5% under the measured ones (in Carrier and Wei, arXiv:cond-mat/0403409), while its gaps are usually too narrow, and its spin splittings have had only one test against measurement (Sakano et al., arXiv:1205.3005)."}, "notes": ["The bands, and so the gap, were made self-consistent with spin–orbit coupling, with no atom moved.", "The crystal has an inversion, which with time reversal keeps every level twofold, so no band's spins are split.", "The remaining notes are on the crystal's structure and ground state.", "Without spin–orbit coupling, a narrow gap in r²SCAN+rVV10 of a compound of Sb, Te, Hg or Tl can be too wide as well as too narrow."], "values": {"r²SCAN_gap_without_the_coupling_eV": 1.2, "r²SCAN_gap_with_the_coupling_eV": 1.15, "valence_top_at": "Γ", "conduction_bottom_at": "Γ", "valence_spin_splitting_meV": 0, "valence_spin_splitting_coefficient_α_eV_Å": 0, "conduction_spin_splitting_meV": 0, "conduction_spin_splitting_coefficient_α_eV_Å": 0}, "structure": {"cell": {"a": 6.08, "c": 30.948}, "sites": [["Cs", "6c", 0, 0, 0.205], ["K", "6c", 0, 0, 0.3756], ["Zn", "3a", 0, 0, 0], ["Sb", "6c", 0, 0, 0.0796]], "relaxed_in": "r²SCAN+rVV10", "starting_structure": "a calculated one from the Open Quantum Materials Database"}, "ground_state": {"method": "r²SCAN+rVV10", "program": "dft", "energy_above_hull_meV_per_atom": 39, "magnetic_order": "none"}, "notes_on_the_results": {"notes": ["Without the coupling, neither edge is a threefold level that lies clear of the other bands, so no split-off energy is given."]}, "run_times": {"this_property": ["r²SCAN single point, 2 runs (7 atoms): 11 s (32 k-points) and 16 s (108 k-points) on 4 vCPUs (Intel Xeon).", "r²SCAN single point with band energies, 2 runs (7 atoms, 32 k-points): 18 s (bands at 19 k-points) and 30 s (bands at 40 k-points) on 4 vCPUs (Intel Xeon).", "r²SCAN+SOC single point with band energies (7 atoms, 32 k-points, with a search for the band edges over many further k-points): 14 s on 16 vCPUs (Intel Xeon).", "Together these used 8.7 vCPU-minutes."]}}